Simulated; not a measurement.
{"material": "amorphous Zr₅₀Si₃₁Ti₁₉", "nominal_atomic_percent": {"Si": 31.0, "Ti": 19.0, "Zr": 50.0}, "how_its_cells_were_made": "The learned potential PET-MAD-S 1.6 cooled 6 melts of about 100 atoms (starting temperature 2400 to 2700 K) at 26 to 29 K/ps, with its pressure corrected to DFT's, to 45% of their starting temperature, and then to 300 K in a few ps. VASP, in r²SCAN at one k-point, without spin, then relaxed each glass's atoms and volume at 0 K. So fast a quench leaves more disorder than a real glass has, and the composition may really crystallise or unmix.", "cell": "Number 2 of 6. One cell's values scatter about the glass's.", "atoms_in_the_cell": {"Si": 31, "Ti": 19, "Zr": 50}, "structure": {"method": "A learned potential's quench, relaxed in r²SCAN by VASP.", "cubic_cell_side_angstrom": 12.412, "positions_angstrom": {"Si": [[6.66, 7.28, 4.12], [1.65, 3.78, 7.07], [9.82, 0.1, 11.24], [3.16, 8.52, 0.7], [1.95, 11.18, 8.65], [8.4, 2.12, 3.42], [3.28, 0.25, 1.08], [11.69, 0.08, 1.1], [5.49, 10.72, 10.66], [8.82, 11.5, 7.41], [8.58, 8.5, 11.46], [10.44, 4.54, 11.45], [3.49, 11.56, 6.89], [2.75, 4.85, 10.63], [12.07, 11.41, 7.99], [0.06, 9.94, 11.38], [9.53, 6.27, 6.45], [6.02, 0.08, 4.96], [2.05, 4.49, 2.7], [7.64, 4.48, 3.63], [7.77, 10.95, 2.16], [11.89, 8.78, 2.43], [4.32, 4.46, 6.35], [0.8, 6.27, 9.98], [6.14, 8.03, 7.53], [6.02, 2.14, 9.45], [7.04, 4.32, 9.07], [1.51, 7.92, 6.44], [11.64, 3.03, 7.23], [0.89, 0.69, 4.43], [3.44, 9.75, 3.58]], "Ti": [[2.95, 7.46, 10.73], [6.92, 2.96, 1.36], [9.14, 6.45, 3.81], [7.36, 9.46, 9.23], [3.69, 3.32, 8.76], [8.23, 7.01, 8.71], [6.15, 0.58, 2.46], [10.99, 1.68, 3.23], [7.71, 10.88, 11.95], [11.52, 11.24, 3.48], [4.83, 7.85, 2.51], [11.31, 2.22, 12.05], [6.11, 10.06, 3.98], [10.61, 8.23, 7.74], [0.21, 3.24, 4.81], [3.52, 5.88, 0.74], [9.51, 9.28, 3.45], [10.65, 10.34, 6.0], [11.98, 5.48, 3.08]], "Zr": [[7.59, 8.38, 1.7], [0.63, 4.73, 0.21], [8.36, 2.57, 10.93], [7.89, 1.94, 7.27], [7.45, 12.32, 9.52], [10.25, 6.93, 1.15], [3.49, 12.33, 4.03], [5.25, 6.32, 9.4], [8.63, 12.02, 4.58], [5.97, 2.7, 4.58], [8.98, 0.75, 1.26], [2.79, 10.53, 11.29], [2.73, 6.12, 8.09], [2.91, 2.73, 4.71], [5.64, 8.14, 11.75], [2.48, 2.25, 11.49], [3.92, 9.26, 8.63], [1.41, 10.66, 1.62], [10.36, 10.14, 0.67], [4.08, 2.82, 1.69], [0.35, 3.64, 9.64], [1.88, 7.53, 3.02], [4.63, 5.26, 3.67], [3.98, 0.32, 9.39], [4.3, 7.91, 5.56], [10.74, 7.15, 10.44], [9.69, 4.48, 8.66], [11.52, 7.81, 4.95], [5.05, 10.54, 1.29], [0.33, 12.39, 10.63], [6.1, 10.87, 6.97], [12.14, 5.77, 7.3], [5.62, 0.88, 12.0], [10.16, 10.29, 9.75], [8.01, 5.77, 11.33], [1.49, 1.14, 7.29], [9.76, 3.74, 5.28], [5.33, 4.0, 11.38], [0.73, 8.83, 8.99], [0.63, 7.76, 0.12], [10.47, 1.14, 8.86], [9.76, 3.95, 1.77], [1.12, 1.89, 1.89], [11.08, 0.66, 5.91], [6.57, 5.74, 1.47], [6.95, 5.43, 6.33], [1.93, 5.64, 5.15], [4.84, 1.53, 6.94], [1.27, 10.51, 5.75], [8.26, 8.7, 6.01]]}}, "density": {"method": "The volume that VASP's r²SCAN gave after the learned potential's quench.", "known_error": "Against 31 measured amorphous metals it was 3% high on average, and its root-mean-square error in a change was 9%.", "g_per_cm3": 5.51}, "resistivity": {"method": "Calculated by the Kubo–Greenwood formula, in r²SCAN without spin, by our plane-wave PAW DFT code, at 500 eV on a shifted 3×3×3 mesh. The formula's delta function is broadened to a half-width of 0.1 eV at 1/e of its height. The conductivity is averaged over the axes. The structure is VASP's relaxed one, with no thermal motion, so the temperature enters only by the Fermi function. Spin–orbit coupling, localisation beyond the cell, and a real sample's impurities, voids and surfaces are left out.", "known_error": "It narrowly missed our bar on 93 measured amorphous metals with under 40% of Mn, Fe and Co. It was about 10% low on average, and the root-mean-square error of the logarithm was 26% (32% among films), against 53% for one constant. By a split made afterwards, the 71 that are based on transition metals give 21% against 28%, with 83% of clearly different pairs in the right order, where our bar is 85%. All ten that measure over 300 µΩ cm came out at 0.4 to 0.7 of that. Only one of the 93 held nitrogen, and none was a boride or phosphide of an early transition metal.", "at_300_k_microohm_cm": 209.0, "at_other_broadenings_microohm_cm": {"0.05 eV": 216.0, "0.2 eV": 207.0, "0.4 eV": 198.0}, "notes_on_the_results": {"cautions": ["The ten checked alloys that were calculated at over 200 µΩ cm came out at 0.5 to 1.4 of their measured values, and mostly too low."]}}, "density_of_states": {"method": "Our sums over the same levels, in r²SCAN without spin, by our plane-wave PAW DFT code, each broadened by exp(−x²/s²) with s = 0.15 eV, and counting both spins.", "known_error": "It wasn't checked against measurements. A measured Sommerfeld coefficient is larger than the bare one, by the electrons' coupling to vibrations and spins.", "at_the_fermi_level_per_ev_and_atom": 0.83}, "run_times": ["r²SCAN ground state and Kubo–Greenwood sums in our DFT code (100 atoms): 216 s on 16 vCPUs (AMD EPYC)."]}